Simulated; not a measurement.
{"material": "P-3m1 La₂O₃(01-11) on Pnma GeSe(100)", "family": "junctions of semiconductors and insulators", "design": {"substrate": "GeSe", "film": "La2O3", "fit": 1}, "method": "One abrupt interface between two stoichiometric slabs in vacuum, at 0 K, with the film strained to the substrate. Indices are on the axes of each space group's standard setting. Each crystal was relaxed beforehand in r²SCAN+rVV10 in VASP. The learned potential PET-MAD ranked its faces and endings, and with D3 chose the arrangement, and but for magnetic metals and some other magnets set the film's thinning and inner displacements and each slab's far face, which DFT holds as they are. r²SCAN+rVV10 in our DFT code (PAW, 480 eV, dipole correction) relaxed up to 6 Å on each side of the interface, and the same atoms of each slab alone, for up to three pairs of endings. The values are those of the pair with the highest work of separation less the cost of its two cuts, which is the potential's less what the bare slabs gain in DFT. Band edges are those of the unstrained bulk crystals in HSE06, plus any spin–orbit shift from r²SCAN in VASP, lined up by the atoms' potentials in each slab's middle, and followed to the interface along any field there.", "check_against_measurements": {"summary": "The valence offsets were compared with published measurements on 103 pairs, whatever face was measured, and the conduction offsets on 40, many of them derived from measured gaps. They were 0.91 and 0.93 eV off (root mean square). Half of the valence offsets were within 0.38 eV, but 19 missed by over 1 eV, and the worst by 3.9 eV. Sorted afterwards, those with a face that is said to be made neutral by a partly filled plane, or with a warning of a field, did no better than predicting no change, and those with a gap of over 6 eV were about 1.2 eV off. The work and the dipole are unchecked. About a fifth of the library was added after this comparison: most of its magnets, ordered alloys and semimetals, every crystal of over 24 atoms, and those with Pr, Nd or a noble gas.", "properties": {"valence offset": {"bar": "missed, with a mean error in a change of 0.92 eV, against a bar of 0.35 and 1.76 for predicting no change", "least_change_taken_as_resolved": "0.95 eV"}, "conduction offset": {"bar": "missed, with a mean error in a change of 0.70 eV, against a bar of 0.35 and 1.42 for predicting no change", "least_change_taken_as_resolved": "0.95 eV"}}}, "warnings": ["Nothing tests how far the two crystals would react in time, or whether this interface could be grown. Other faces, endings or oxygen contents can give very different values."], "caution": "Some of these results are doubtful; see the notes after them.", "substrate": {"formula": "GeSe", "space_group": "Pnma", "lattice_lengths_A": [10.904, 3.785, 4.571], "face": "(100)", "cells_in_the_ending": 1, "outer_planes_before_relaxing": "GeSe, GeSe at 2.6 Å", "on_the_relaxed_bare_face": "each element's outermost atom lies at a depth of 0.0 Å for Ge and 0.2 Å for Se", "hse06_gap_eV": 1.33, "r2scan_rvv10_gap_without_spin_orbit_coupling_eV": 1.04, "spin_orbit_coupling_included": true, "bare_ionisation_energy_eV": 4.96, "bare_electron_affinity_eV": 3.63}, "film": {"formula": "La2O3", "space_group": "P-3m1", "lattice_lengths_A": [3.924, 3.924, 6.077], "face": "(01-11)", "cells_in_the_ending": 1, "outer_planes_before_relaxing": "O, LaO at 0.8 Å, La at 1.2 Å, O at 1.9 Å", "on_the_relaxed_bare_face": "each element's outermost atom lies at a depth of 0.0 Å for O and 0.7 Å for La", "note": "The lattice lengths are the unstrained crystal's, and the bare levels the strained film's.", "hse06_gap_eV": 5.27, "r2scan_rvv10_gap_without_spin_orbit_coupling_eV": 4.18, "spin_orbit_coupling_included": true, "bare_ionisation_energy_eV": 6.13, "bare_electron_affinity_eV": 0.86}, "fit": "2 cells of La₂O₃(01-11) on 3 of GeSe(100), with [2-1-10] along [010], in 51.9 Å² and 130 atoms; the film is strained by −1.5% and −3.5% in the plane and +4.5% along its normal", "values": {"valence_offset_eV": -2.5, "conduction_offset_eV": 1.45, "work_of_separation_J_per_m2": 0.65, "shortest_distance_across_A": 1.87, "interface_dipole_eV": -1.33, "alignment": "straddling (type I), with the lower conduction edge in GeSe and the higher valence edge in GeSe"}, "standard_errors": {}, "definitions": {"valence_offset_eV": "The film's valence edge less the substrate's.", "conduction_offset_eV": "The film's conduction edge less the substrate's.", "work_of_separation_J_per_m2": "The energy to part the interface into two relaxed slabs, with the film still strained.", "shortest_distance_across_A": "The shortest distance between an atom of the substrate and one of the film.", "interface_dipole_eV": "How far joining raises the film's levels against the substrate's, from where a common vacuum level puts them."}, "search": ["the learned potential PET-MAD, with D3's dispersion, relaxed 32 placings, and has a work of separation of 0.69 J/m² for this one", "GeSe ends, before relaxing and in one cell of its face, in GeSe, GeSe at 2.6 Å", "La₂O₃ ends, before relaxing and in one cell of its face, in O, LaO at 0.8 Å, La at 1.2 Å, O at 1.9 Å"], "other_endings": [], "bonding": "shortest distance across 1.87 Å (O–Ge, the film's atom first); contacts within 1.17 times their covalent radii and 0.7 Å of both atoms' shortest: O–Ge 1.9 per nm² at 1.87 Å, La–Ge 1.9 per nm² at 3.40 Å, La–Se 5.8 per nm² at 3.47–3.76 Å", "structure": {"cell_A": [[3.785, 0.0, 0.0], [0.0, 13.713, 0.0], [0.0, 0.0, 60.48]], "symbols": "Ge Se Se Ge Ge Se Se Ge Ge Se Se Ge Ge Se Se Ge Ge Se Se Ge Ge Se Se Ge Ge Se Se Ge Ge Se Se Ge Ge Se Se Ge Ge Se Se Ge Ge Se Se Ge Ge Se Se Ge Ge Se Se Ge Ge Se Se Ge Ge Se Se Ge O La O La O O La O La O O La O La O O La O La O O La O La O O La O La O O La O La O O La O La O O La O La O O La O La O O La O La O O La O La O O La O La O O La O La O", "substrate_atoms": 60, "positions_from_the_learned_potential_A": [[2.83, 2.82, 6.51], [0.94, 4.54, 6.73], [2.84, 2.26, 8.99], [0.94, 0.55, 9.2], [2.84, 4.04, 12.03], [0.95, 2.34, 12.3], [2.84, 0.05, 14.53], [0.95, 1.75, 14.79], [2.84, 2.82, 17.48], [0.95, 4.52, 17.75], [2.84, 2.23, 19.98], [0.95, 0.53, 20.25], [2.84, 4.04, 22.93], [0.95, 2.34, 23.2], [2.84, 0.05, 25.43], [0.95, 1.75, 25.7], [2.86, 3.03, 28.41], [0.97, 4.65, 28.56], [2.85, 2.33, 31.19], [0.95, 0.6, 31.33], [2.83, 7.39, 6.51], [0.94, 9.11, 6.73], [2.84, 6.83, 8.99], [0.94, 5.12, 9.2], [2.84, 8.61, 12.03], [0.95, 6.91, 12.3], [2.84, 4.62, 14.53], [0.95, 6.33, 14.79], [2.84, 7.39, 17.48], [0.95, 9.09, 17.75], [2.84, 6.81, 19.98], [0.95, 5.1, 20.25], [2.84, 8.61, 22.93], [0.95, 6.91, 23.2], [2.84, 4.62, 25.43], [0.95, 6.33, 25.7], [2.86, 7.16, 28.98], [0.97, 8.94, 28.87], [2.84, 6.86, 31.57], [0.94, 4.99, 31.61], [2.83, 11.96, 6.51], [0.94, 13.68, 6.73], [2.84, 11.4, 8.99], [0.94, 9.69, 9.2], [2.84, 13.18, 12.03], [0.95, 11.48, 12.3], [2.84, 9.19, 14.53], [0.95, 10.9, 14.79], [2.84, 11.96, 17.48], [0.95, 13.66, 17.75], [2.84, 11.38, 19.98], [0.95, 9.67, 20.25], [2.84, 13.18, 22.93], [0.95, 11.48, 23.2], [2.84, 9.19, 25.43], [0.95, 10.9, 25.7], [2.86, 12.12, 28.4], [0.97, 0.1, 28.84], [2.87, 11.44, 30.83], [0.99, 9.76, 31.15], [2.78, 9.7, 53.97], [0.89, 10.88, 53.3], [2.77, 12.81, 52.91], [0.88, 0.83, 52.8], [2.78, 1.97, 52.07], [0.89, 11.34, 50.99], [2.78, 12.52, 50.27], [0.89, 0.62, 50.14], [0.88, 9.25, 49.79], [2.78, 10.41, 49.04], [2.78, 13.02, 47.93], [0.89, 0.48, 47.13], [0.89, 9.12, 46.94], [2.78, 10.91, 46.76], [0.89, 12.09, 45.96], [0.89, 0.94, 44.83], [0.89, 8.97, 44.03], [2.78, 10.75, 43.84], [0.89, 12.54, 43.66], [2.78, 0.01, 42.86], [0.89, 9.43, 41.73], [2.78, 10.6, 40.94], [0.89, 12.39, 40.75], [2.78, 0.46, 40.56], [0.89, 1.64, 39.77], [2.77, 11.12, 38.67], [0.88, 12.28, 37.9], [2.77, 0.34, 37.59], [2.77, 9.0, 37.42], [0.88, 10.21, 36.74], [0.86, 12.77, 35.61], [2.75, 0.07, 34.8], [0.9, 1.94, 34.8], [0.85, 10.59, 34.44], [2.74, 11.73, 33.86], [0.89, 2.84, 53.97], [2.78, 4.02, 53.3], [0.88, 5.95, 52.91], [2.78, 7.68, 52.8], [0.88, 8.82, 52.07], [2.78, 4.48, 50.99], [0.89, 5.67, 50.27], [2.78, 7.48, 50.14], [2.78, 2.4, 49.79], [0.88, 3.55, 49.04], [0.89, 6.16, 47.93], [2.78, 7.34, 47.13], [2.78, 2.26, 46.94], [0.89, 4.05, 46.76], [2.78, 5.23, 45.96], [2.78, 7.79, 44.83], [2.78, 2.11, 44.03], [0.89, 3.9, 43.84], [2.78, 5.68, 43.66], [0.89, 6.86, 42.86], [2.78, 2.57, 41.73], [0.89, 3.75, 40.94], [2.78, 5.53, 40.75], [0.89, 7.32, 40.56], [2.78, 8.5, 39.77], [0.89, 4.27, 38.63], [2.79, 5.39, 37.8], [0.9, 7.15, 37.38], [0.89, 2.1, 37.45], [2.79, 3.3, 36.7], [2.8, 5.73, 35.45], [0.91, 6.98, 34.79], [2.78, 8.66, 34.92], [2.81, 3.6, 34.41], [0.92, 4.86, 33.49]], "relaxed_positions_A": [[2.83, 2.82, 6.51], [0.94, 4.54, 6.73], [2.84, 2.26, 8.99], [0.94, 0.55, 9.2], [2.84, 4.04, 12.03], [0.95, 2.34, 12.3], [2.84, 0.05, 14.53], [0.95, 1.75, 14.79], [2.84, 2.82, 17.48], [0.95, 4.52, 17.75], [2.84, 2.23, 19.98], [0.95, 0.53, 20.25], [2.84, 4.04, 22.93], [0.95, 2.34, 23.2], [2.84, 0.05, 25.43], [0.95, 1.75, 25.7], [2.84, 3.02, 28.39], [0.95, 4.65, 28.53], [2.84, 2.28, 31.2], [0.95, 0.57, 31.33], [2.83, 7.39, 6.51], [0.94, 9.11, 6.73], [2.84, 6.83, 8.99], [0.94, 5.12, 9.2], [2.84, 8.61, 12.03], [0.95, 6.91, 12.3], [2.84, 4.62, 14.53], [0.95, 6.33, 14.79], [2.84, 7.39, 17.48], [0.95, 9.09, 17.75], [2.84, 6.81, 19.98], [0.95, 5.1, 20.25], [2.84, 8.61, 22.93], [0.95, 6.91, 23.2], [2.84, 4.62, 25.43], [0.95, 6.33, 25.7], [2.84, 7.14, 28.97], [0.96, 8.91, 28.84], [2.83, 6.89, 31.55], [0.93, 5.05, 31.59], [2.83, 11.96, 6.51], [0.94, 13.68, 6.73], [2.84, 11.4, 8.99], [0.94, 9.69, 9.2], [2.84, 13.18, 12.03], [0.95, 11.48, 12.3], [2.84, 9.19, 14.53], [0.95, 10.9, 14.79], [2.84, 11.96, 17.48], [0.95, 13.66, 17.75], [2.84, 11.38, 19.98], [0.95, 9.67, 20.25], [2.84, 13.18, 22.93], [0.95, 11.48, 23.2], [2.84, 9.19, 25.43], [0.95, 10.9, 25.7], [2.85, 12.13, 28.36], [0.95, 0.1, 28.83], [2.86, 11.44, 30.78], [0.97, 9.78, 31.12], [2.78, 9.64, 53.97], [0.89, 10.82, 53.3], [2.78, 12.75, 52.91], [0.89, 0.77, 52.8], [2.78, 1.91, 52.07], [0.89, 11.28, 50.99], [2.78, 12.46, 50.27], [0.89, 0.56, 50.15], [0.89, 9.19, 49.8], [2.78, 10.35, 49.04], [2.79, 12.96, 47.93], [0.89, 0.42, 47.14], [0.89, 9.06, 46.95], [2.78, 10.85, 46.76], [0.89, 12.03, 45.97], [0.89, 0.88, 44.83], [0.89, 8.91, 44.04], [2.78, 10.7, 43.85], [0.89, 12.48, 43.66], [2.78, -0.05, 42.87], [0.89, 9.37, 41.73], [2.79, 10.55, 40.94], [0.89, 12.33, 40.75], [2.78, 0.4, 40.56], [0.89, 1.58, 39.77], [2.78, 11.11, 38.67], [0.89, 12.27, 37.9], [2.78, 0.32, 37.59], [2.78, 9.0, 37.41], [0.89, 10.2, 36.72], [0.88, 12.78, 35.59], [2.77, 0.09, 34.77], [0.9, 1.97, 34.79], [0.87, 10.62, 34.41], [2.77, 11.75, 33.81], [0.89, 2.78, 53.97], [2.78, 3.96, 53.3], [0.89, 5.9, 52.91], [2.78, 7.63, 52.8], [0.89, 8.76, 52.07], [2.78, 4.42, 50.99], [0.89, 5.61, 50.27], [2.78, 7.42, 50.15], [2.78, 2.34, 49.8], [0.89, 3.49, 49.04], [0.89, 6.1, 47.93], [2.79, 7.28, 47.14], [2.78, 2.21, 46.95], [0.89, 3.99, 46.76], [2.78, 5.17, 45.97], [2.79, 7.73, 44.83], [2.79, 2.06, 44.04], [0.89, 3.84, 43.85], [2.78, 5.62, 43.66], [0.89, 6.8, 42.87], [2.79, 2.51, 41.73], [0.89, 3.69, 40.94], [2.78, 5.47, 40.75], [0.89, 7.26, 40.56], [2.78, 8.44, 39.77], [0.89, 4.26, 38.64], [2.79, 5.38, 37.8], [0.9, 7.15, 37.39], [0.89, 2.09, 37.44], [2.79, 3.29, 36.69], [2.79, 5.75, 35.44], [0.9, 7.01, 34.77], [2.79, 8.67, 34.89], [2.8, 3.62, 34.4], [0.91, 4.88, 33.45]], "largest_force_eV_per_A": 0.02}, "notes_on_the_results": {"warnings": ["The calculated cell of GeSe differs in shape from its measured one by over 5%, so the fit and the strains may not be the real crystal's."]}, "run_times": ["structure search with the learned potential PET-MAD and D3 (130 atoms): 222 s on 16 vCPUs (AMD EPYC).", "r²SCAN+rVV10 potentials and edges of a bulk crystal in our DFT code, 2 runs (5 to 8 atoms): 6 to 7 s each on 16 vCPUs (AMD EPYC).", "HSE06 band edges of a bulk crystal in our DFT code, 2 runs (5 to 8 atoms): 7 to 10 s each on 16 vCPUs (AMD EPYC).", "r²SCAN+rVV10 relaxation of a slab in our DFT code, 3 runs (60 to 130 atoms): 86 to 628 s each on 16 vCPUs (AMD EPYC).", "r²SCAN+rVV10 single point of a slab in our DFT code, 3 runs (60 to 130 atoms): 42 to 260 s each on 16 vCPUs (AMD EPYC)."]}